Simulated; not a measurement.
{"formula": "RbLiCo2Br8", "space_group": "P-1", "property": "refractive index and optical absorption", "method": {"name": "r²SCAN+U+rVV10 by independent particles, moved to HSE06's gap, without excitons, local fields, phonons or spin–orbit coupling", "program": "dft", "known_error": "We have no test on magnets, and in our tests on 54 other crystals with direct gaps over 1.2 eV, it missed the refractive index measured below the gap by 3% on average."}, "notes": ["The onsets share the error of HSE06's gap. In our tests on 44 magnetic insulators of 3d metals, HSE06 missed the measured gap, mostly an edge of absorption, by 0.7 eV on average, and was usually too wide.", "The remaining notes are on the crystal's structure and ground state.", "In our tests on five chlorides and bromides, the gap in r²SCAN with a U was up to 1.5 eV too narrow.", "r²SCAN+U+rVV10 can choose the wrong magnetic order, or give one to a crystal that really has none.", "With a U, an order of the d orbitals can distort a crystal far more than it really does."], "caution": "Some of these results are doubtful; see the notes after them.", "structure": {"cell": {"a": 6.472, "b": 6.614, "c": 9.934, "alpha": 91.54, "beta": 106.73, "gamma": 118.9}, "sites": [["Rb", "1a", 0, 0, 0], ["Li", "1g", 0, 0.5, 0.5], ["Co", "2i", 0.4947, 0.2486, 0.746], ["Br", "2i", 0.1036, 0.2188, 0.6712], ["Br", "2i", 0.223, 0.4305, 0.3257], ["Br", "2i", 0.3369, 0.6758, 0.0053], ["Br", "2i", 0.4439, 0.8863, 0.6699]], "relaxed_in": "r²SCAN+U+rVV10 (U = 2.3 eV on Co)", "starting_structure": "a calculated one from the Alexandria database"}, "values": {"refractive_index_at_long_wavelengths": 2.13, "electronic_permittivity": 4.52, "refractive_index_at_589_nm": 2.65, "refractive_index_at_589_nm_by_polarisation": {"at 41° from b": 2.42, "at 52° from c": 2.74, "at 57° from a": 2.93}, "birefringence_at_long_wavelengths": 0.047, "birefringence_at_589_nm": 0.508, "abbe_number": null, "onset_of_direct_absorption_at_1_per_μm_eV": 1.99, "onset_above_band_gap_eV": 0.02, "onset_of_direct_absorption_at_10_per_μm_eV": 2.03, "direct_absorption_at_589_nm_per_μm": 14, "efficiency_of_an_ideal_solar_cell_0.5_μm_thick_by_direct_absorption_percent": 22.8}, "ground_state": {"method": "r²SCAN+U+rVV10", "program": "dft", "energy_above_hull_meV_per_atom": 137, "magnetic_order": "antiferromagnetic"}, "notes_on_the_results": {"notes": ["Every transition is moved up by 1.05 eV, which makes the least direct gap 1.99 eV, as in HSE06. That is also its band gap, to within 0.02 eV.", "The transition across r²SCAN+U+rVV10's least direct gap is weak: its Kane energy 2|p|²/m is 0.04 eV, as a mean over polarisations. No transition at that point up to 3.0 eV higher has a mean Kane energy of 1 eV. But absorption is strong just above that gap, so the transition across the least direct gap doesn't describe the edge.", "The polarisations' onsets lie close together: their spread, from where one reaches 1 per μm to where all do, is 0.04 eV.", "Up to 9 eV, the mean ε₂, smoothed by 0.1 eV, has peaks of 4.5 at 2.4 eV, 2.6 at 3.7 eV, 1.7 at 5.7 eV and 1.3 at 7.0 eV.", "Light of 589 nm lies above the direct gap, so the index there is the real part of a complex one, which we haven't tested and which can change fast with the wavelength. The mean index doesn't rise from 656 nm to 486, where it is 2.62 and 2.34, so it has no Abbe number.", "Sunlight (AM1.5G) offers 15.3 mA/cm² above the band gap of 1.97 eV, of which a film 500 nm thick on a mirror, with no reflection at its front, absorbs 14.8. With only the radiative loss of a perfect absorber with that gap, a film's efficiency would be 22.8%. That is as uncertain as the absorption near the edge.", "The shift exceeds the gap that it corrects, so the strength of the absorption near the edge is uncertain. Where that absorption is strong, the index is uncertain too, even at long wavelengths. In a magnet one shift for all transitions is crude, and those within an ion's own shell, which colour many such crystals, are missing.", "The remaining notes are on the crystal's structure and ground state.", "The crystal's relaxation began in space group R-3 with 12 atoms in the primitive cell, and didn't keep that symmetry."]}, "run_times": {"this_property": ["HSE06 single point with band energies (24 atoms, 12 k-points, bands at 7 k-points, spin-polarised): 2.1 min on 32 vCPUs (Intel Xeon).", "r²SCAN+U+rVV10 single point with independent-particle optics (24 atoms, 60 k-points, 30-point k-mesh for the optics, 245 bands, k·p interpolation between the k-points, spin-polarised): 5.2 min on 16 vCPUs (Intel Xeon).", "r²SCAN+U+rVV10 single point with independent-particle optics (24 atoms, 60 k-points, 1 k-point for the optics, 58 empty bands, spin-polarised): 4.3 min on 16 vCPUs (Intel Xeon).", "Together these used 3.6 vCPU-hours."]}}